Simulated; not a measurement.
{"formula": "LaZrO2N", "space_group": "Pnma", "property": "lattice thermal conductivity", "of": {"temperature_K": 300}, "method": {"name": "the phonons' Boltzmann equation with three-phonon, four-phonon and isotope scattering, and wave-like tunnelling between branches, on forces from r²SCAN", "program": "The DFT code, phono3py 4.13 and FourPhonon 1.3, with our own scripts for the force constants", "known_error": "In our test of r²SCAN near 300 K on 44 crystals that are bonded in three dimensions, it lay typically 13% above single crystals' measured values and 50% above polycrystals', and one in ten was off by a factor of 2."}, "notes": ["The crystal is taken as perfectly ordered, and any mixing of its elements on one kind of site, as in a solid solution, would usually lower the conductivity, and greatly if their masses differ widely.", "The conductivity is a mean over directions, for the perfect lattice as it is at 0 K, whether or not that survives to this temperature.", "The force constants were fitted to the forces in 70 randomly displaced supercells, with Born charges found by perturbation theory with r²SCAN.", "The strongest bonds set the cubic forces' share, which says little of a loosely held atom.", "The carriers' medians are weighted by the heat that each mode carries, and that of the free path needn't be the product of the other two. These medians follow whichever modes still carry the heat, so more scattering can raise them.", "Branches are counted from the lowest at each wavevector.", "The phonons' mesh has 315 wavevectors, and a listed mode's share of the heat is that of all its equivalent wavevectors together. The modes nearest Γ also stand for the longer waves that the mesh misses, so their shares, and those of the lowest frequencies, depend on the mesh.", "Tunnelling between branches is in the conductivity, and is left out of the shares of the heat and of the medians.", "Wavevectors q are in the reciprocal axes of the conventional cell.", "The remaining notes are on the crystal's structure and ground state.", "The gap in r²SCAN is typically 20 to 30% too narrow, by our tests."], "structure": {"cell": {"a": 5.777, "b": 8.49, "c": 5.742}, "sites": [["La", "4c", 0.0314, 0.25, 0.4888], ["Zr", "4a", 0, 0, 0], ["O", "8d", 0.1828, 0.5325, 0.3174], ["N", "4c", 0.4743, 0.25, 0.4267]], "relaxed_in": "r²SCAN", "starting_structure": "a calculated one from the Materials Project"}, "values": {"conductivity_W_per_m_K": 3.6, "conductivity_by_axis_W_per_m_K": {"a": 3.1, "b": 4.2, "c": 3.4}, "isotopically_pure_conductivity_W_per_m_K": 3.6, "conductivity_in_100_nm_grains_W_per_m_K": 2.7, "conductivity_by_axis_within_one_100_nm_grain_W_per_m_K": {"a": 2.4, "b": 3.2, "c": 2.4}, "frequency_below_which_heat_is_carried_in_100_nm_grains_cm-1": {"50%": 85, "90%": 341}, "percent_of_heat_by_the_lowest_three_branches_in_100_nm_grains": 44, "lattice_thermal_diffusivity_mm2_per_s": 1.5, "isochoric_heat_capacity_MJ_per_m3_K": 2.4, "heat_carriers": {"median_free_path_nm": 24, "median_speed_km_per_s": 3.1, "median_lifetime_ps": 8.6, "percent_of_heat_capacity_that_carries_half_the_heat": 0.49}, "frequency_below_which_heat_is_carried_cm-1": {"50%": 62, "90%": 278}, "percent_of_heat_by_frequency_cm-1": {"0 to 50": 38, "50 to 100": 30, "100 to 150": 8, "150 to 200": 8, "200 to 250": 4, "250 to 300": 3, "300 to 350": 3, "350 to 400": 3, "over 400": 4}, "percent_of_heat_by_branch": {"1": 17, "2": 24, "3": 17, "4": 6, "5": 1, "6": 1, "7 to 60": 33}, "modes_that_carry_the_most_heat": [{"branch": 3, "at": "q = (0, 0, 1/9)", "equivalent_wavevectors": 2, "frequency_cm-1": 41, "speed_km_per_s": 6.0, "lifetime_ps": 34, "percent_of_heat": 5.6}, {"branch": 2, "at": "q = (0, 0, 1/9)", "equivalent_wavevectors": 2, "frequency_cm-1": 26, "speed_km_per_s": 4.0, "lifetime_ps": 64, "percent_of_heat": 4.7}, {"branch": 1, "at": "q = (0, 1/5, 0)", "equivalent_wavevectors": 2, "frequency_cm-1": 32, "speed_km_per_s": 3.9, "lifetime_ps": 44, "percent_of_heat": 4.0}, {"branch": 3, "at": "q = (0, 1/5, 0)", "equivalent_wavevectors": 2, "frequency_cm-1": 54, "speed_km_per_s": 6.4, "lifetime_ps": 16, "percent_of_heat": 4.0}, {"branch": 4, "at": "q = (1/7, 1/5, 0)", "equivalent_wavevectors": 4, "frequency_cm-1": 77, "speed_km_per_s": 5.9, "lifetime_ps": 11, "percent_of_heat": 3.8}, {"branch": 2, "at": "q = (1/7, 0, 0)", "equivalent_wavevectors": 2, "frequency_cm-1": 34, "speed_km_per_s": 4.0, "lifetime_ps": 29, "percent_of_heat": 3.0}, {"branch": 2, "at": "q = (1/7, 0, 1/9)", "equivalent_wavevectors": 4, "frequency_cm-1": 42, "speed_km_per_s": 3.7, "lifetime_ps": 18, "percent_of_heat": 2.6}, {"branch": 3, "at": "q = (0, 1/5, 1/9)", "equivalent_wavevectors": 4, "frequency_cm-1": 69, "speed_km_per_s": 5.4, "lifetime_ps": 8.9, "percent_of_heat": 2.5}], "heat_capacity_weighted_anharmonic_linewidth_percent_of_frequency": 3.6, "cubic_forces_at_classical_thermal_displacements_percent_of_harmonic": 13, "four_phonon_percent_of_heat_carrying_phonons_scattering": 11, "tunnelling_percent_of_conductivity": 17}, "ground_state": {"method": "r²SCAN", "program": "dft", "energy_above_hull_meV_per_atom": 19, "magnetic_order": "none"}, "notes_on_the_results": {"notes": ["The conductivity would be 11% higher without four-phonon scattering, and unchanged in the relaxation-time approximation.", "Our own correction for the longest sound waves, which phono3py's mesh samples poorly, gives 14% of the conductivity.", "The grains' walls are taken to scatter every phonon. The conductivity in grains includes 0.60 W/(m K) of tunnelling, which was calculated again with the walls' scattering added to the modes' widths. The values by axis within one grain include tunnelling.", "Tunnelling isn't calculated again for the mean values without four-phonon scattering and with one isotope of each element, but is held at 0.60 W/(m K).", "By the fitted force constants, the lowest optical mode at Γ is 70 cm⁻¹, moving the atoms mostly along a, with 77% of its kinetic energy on La, 12% on O and 11% on Zr; and the lowest mode of the waves that double the cell, at q = (1/2, 0, 1/2), is 52 cm⁻¹, with 76% of its kinetic energy on La and 13% on Zr. A mode can be low because its atoms are heavy, so these shares needn't show which atom is held most loosely.", "A separate calculation of its harmonic spectrum, by frozen waves, found no imaginary mode at its own wavevectors."]}, "run_times": {"this_property": ["Drawing of randomly displaced supercells: 2 s on 4 vCPUs (Intel Xeon).", "r²SCAN single point, 8 runs (60 atoms, 4 k-points): 25 to 30 s each on 4 vCPUs (AMD EPYC), summing to 3.8 min.", "r²SCAN single point, 66 runs: from 10 s (100 atoms, 2 k-points) to 30 s (100 atoms, 6 k-points) on 16 vCPUs (AMD EPYC), summing to 18 min.", "r²SCAN DFPT permittivity and Born charges with their ground state (20 atoms, 72 k-points, further k-points of its own for the field's response): 42 s on 16 vCPUs (AMD EPYC).", "phono3py and FourPhonon, phonon Boltzmann transport with three-phonon scattering and randomly sampled four-phonon processes, after a fit of force constants to given forces (20 atoms, 315 three-phonon q-points): 4.0 min on 16 vCPUs (Intel Xeon).", "Together these used 6.4 vCPU-hours."]}}